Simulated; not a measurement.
{"formula": "MoSe6ICl6", "space_group": "P-1", "property": "magnetic ordering temperature, exchange couplings and magnons", "method": {"name": "r²SCAN+U+rVV10 (U = 2.7 eV on Mo) fit to collinear orders' energies, with a classical Monte Carlo", "program": "The DFT code and UppASD 6.0.2", "known_error": "On oxides and fluorides with a U it was mostly too low, and came within a quarter of the measured ordering temperature for 7 of 9 in our first test but only 1 of 11 in a second, where it gave 0.1 to 2 times the measured one, and it was far too high for a ferromagnetic iodide."}, "notes": ["These values belong to the calculated collinear order, which may well not be the real one, and another order would have others.", "The couplings are from the energies of collinear orders, with the relaxed crystal held. 12 runs were made, in cells of up to 28 atoms. The k-meshes have 24 to 32 points.", "The Curie–Weiss temperature is much rougher than an ordering temperature, and can have the wrong sign where couplings compete.", "With the same couplings, quantum spins S would have mean-field and Curie–Weiss temperatures (S + 1)/S times as large as these classical ones.", "With a U the couplings and magnons may still be too strong. Classical spins order too low, which can hide that in the temperature.", "The values leave out spin–orbit coupling.", "The remaining notes are on the crystal's structure and ground state.", "r²SCAN+U+rVV10 can choose the wrong magnetic order, or give one to a crystal that really has none."], "caution": "Some of these results are doubtful; see the notes after them.", "structure": {"cell": {"a": 6.631, "b": 7.371, "c": 7.972, "alpha": 92.79, "beta": 98.57, "gamma": 94.92}, "sites": [["Mo", "1a", 0, 0, 0], ["Se", "2i", 0.3511, 0.7242, 0.6246], ["Se", "2i", 0.4323, 0.4798, 0.2252], ["Se", "2i", 0.4817, 0.2456, 0.6216], ["I", "1g", 0, 0.5, 0.5], ["Cl", "2i", 0.0934, 0.0164, 0.2963], ["Cl", "2i", 0.1297, 0.7161, 0.981], ["Cl", "2i", 0.3216, 0.1441, 0.9682]], "relaxed_in": "r²SCAN+U+rVV10 (U = 2.7 eV on Mo)", "starting_structure": "a guess, made by putting other elements into another crystal's structure, and relaxing or resizing it with learned potentials"}, "values": {"curie_temperature_K": null}, "ground_state": {"method": "r²SCAN+U+rVV10", "program": "dft", "energy_above_hull_meV_per_atom": 47, "magnetic_order": "ferromagnetic", "kind_of_order_is_decided_in_this_method": false}, "notes_on_the_results": {"notes": ["The fit is too poor for any of the figures below to be given as a value. Such a misfit comes from couplings of more than two spins, from orbitals that are filled differently in different orders, or from longer couplings than could be fitted.", "They are fitted to E = −Σ J e·e over pairs of unit vectors, so a positive J favours parallel spins. There are 3 couplings, out to 8.0 Å, which take in those of longer bonds. Of the couplings, 2 are too small to tell from none, and taken as none. The fit misses the energies by 0.19 meV per spin, where those energies span 0.85 meV per spin. The spins are Mo 1.0 μB, by the orders' net moments.", "The chief couplings in meV, each with the first atom's number of such neighbours: Mo–Mo +0.27 (2 at 6.63 Å).", "All of one atom's couplings add up to: Mo +0.54 meV.", "In the model this order is stable against every small turn, so no spiral, canting or other order lies lower.", "In a classical Monte Carlo (UppASD) it orders at 0.06 K, against 2.1 K in mean field. Its couplings of over a twentieth of the strongest join the spins only into chains. The Monte Carlo's figure then rests on what little holds the order together, and on the shape of the sample that was simulated, so it isn't given as a value. Whether and where the real crystal orders would also depend on quantum fluctuations and on the anisotropy, which is left out. The Curie–Weiss temperature is +2.1 K for these classical spins.", "Magnons, by UppASD's linear spin-wave theory without anisotropy: their band is 2.1 meV wide, and some spins twist almost freely, at least in one direction, so no stiffness is given for the long waves.", "The remaining notes are on the crystal's structure and ground state.", "The magnetic order is undecided, since the lowest states are too close to rank with confidence.", "The gap depends on the order: in r²SCAN+U+rVV10 and on the same k-points, another state, with opposed spins and no net moment, has a gap that is 0.07 eV wider.", "The gap in r²SCAN+U+rVV10 may be too narrow, but a U on Mo or W can also open a gap in a crystal that is really a metal."]}, "run_times": {"this_property": ["r²SCAN+U+rVV10 single point, 12 runs (28 atoms, spin-polarised): from 18 s (24 k-points) to 76 s (32 k-points) on 16 vCPUs (Intel Xeon), summing to 8.5 min.", "UppASD, classical Heisenberg Monte Carlo temperature scan with the model's ground state and spin waves (1 spin and 1 coupling per cell, supercells of some thousands of spins): 25 s on 16 vCPUs (AMD EPYC).", "Together these used 2.4 vCPU-hours."]}}